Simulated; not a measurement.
{"formula": "La3Au2Ge2", "space_group": "C2/m", "property": "orbital make-up of the electronic states", "method": {"name": "r²SCAN, with Löwdin's projections of the states", "program": "our DFT code", "known_error": "In our tests on 61 crystals, our DFT code and VASP agreed within 0.05 eV on a centre and 1 point on a share nine times in ten, but another choice of orbitals often changes a share by 10 to 60% of itself, and typically moves a centre by 0.1 eV, or by 0.3 for an early metal's d and 0.7 for a metal's p."}, "notes": ["Our DFT code projects the states on free atoms' orbitals, made orthogonal by Löwdin's method, and our own script averages over energy, so counts and shares are approximate.", "A shell's centre is the mean energy of the middle 80% of its filled states, over all its element's atoms, and its marks are the means around their 10% and 90% points. Its count includes its share of the bonds, so a formally empty shell has one too.", "Energies are from the Fermi level, and states are counted down to −12 eV, or −17 for La 5d, Ge 4s and Ge 4p. A shell may have gaps between its marks, so its centre is a mean and needn't be a level. Weight in a distant band can pull a mark far out, and the centre too.", "Densities of states are of both spins, and are converged to about 5%, except beside narrow peaks and in dips. Those at the Fermi level are averaged over about 0.1 eV, so beside a steep edge they take in its tail.", "The rest of the states lies in shells that aren't named, such as most elements' outer s, or in no orbital, as between the atoms. Most metals' empty p shells aren't projected on, so their neighbours' counts and shares take in part of that weight.", "The d shell of La is wide enough to take in part of the neighbours' states, so its weight in the filled states and at the Fermi level can be too high.", "The f shell of La is empty in the free atom, so its count is mixed in from other states, and its weight in the filled states and at the Fermi level depends much on the projection.", "These states are calculated without spin–orbit coupling, which would split Au 5d."], "structure": {"cell": {"a": 11.286, "b": 4.583, "c": 7.571, "beta": 109.08}, "sites": [["La", "2a", 0, 0, 0], ["La", "4i", 0.1737, 0, 0.6423], ["Au", "4i", 0.3221, 0, 0.0742], ["Ge", "4i", 0.4557, 0, 0.6447]], "relaxed_in": "r²SCAN", "starting_structure": "a calculated one from the Alexandria database"}, "values": {"filled_shells": {"La 5d": {"electrons_per_atom": 2.1, "centre_eV": -2.36, "lower_mark_eV": -6.7, "upper_mark_eV": -0.2}, "La 4f": {"electrons_per_atom": 0.2, "centre_eV": -1.97, "lower_mark_eV": -5.6, "upper_mark_eV": -0.2}, "Au 5d": {"electrons_per_atom": 9.5, "centre_eV": -5.12, "lower_mark_eV": -6.1, "upper_mark_eV": -4.0}, "Ge 4s": {"electrons_per_atom": 1.4, "centre_eV": -8.33, "lower_mark_eV": -9.6, "upper_mark_eV": -4.6}, "Ge 4p": {"electrons_per_atom": 2.9, "centre_eV": -2.2, "lower_mark_eV": -5.1, "upper_mark_eV": -0.9}}, "states_at_the_fermi_level_per_eV_per_atom": 0.86, "mean_states_per_eV_per_atom_in_ranges_from_the_fermi_level": {"−1.5 to 0 eV": 0.54, "−0.3 to 0 eV": 0.54, "0 to 0.3 eV": 0.9, "0 to 1.5 eV": 0.83}, "shares_at_the_fermi_level_percent": {"La 5d": 64, "Ge 4p": 12, "La 4f": 6, "Au 5d": 3, "Ge 4s": 1, "the rest": 14}, "states_at_the_fermi_level_per_eV_per_atom_of_its_element": {"La 5d": 1.29, "La 4f": 0.12, "Au 5d": 0.088, "Ge 4s": 0.041, "Ge 4p": 0.35}}, "ground_state": {"method": "r²SCAN", "program": "our DFT code", "energy_above_hull_meV_per_atom": 56, "magnetic_order": "none"}, "notes_on_the_results": {"notes": ["Within 1.5 eV of the Fermi level the density of states, per eV and atom and averaged over about 0.1 eV, is highest (1.71) at the upper end of that range. Within 1.5 eV of the Fermi level it is lowest (0.31) at −0.65 eV."]}, "run_times": {"this_property": ["Our DFT code, r²SCAN single point with density of states (7 atoms, 405 k-points, 2,304-point k-mesh for the density of states): 46 s on 16 vCPUs (AMD EPYC)."]}}